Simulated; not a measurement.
{"formula": "VNi12Ga3", "space_group": "P4/mmm", "property": "magnetocrystalline anisotropy and orbital moments", "method": {"name": "r²SCAN with spin–orbit coupling, in the projected form, by second variation, summed by tetrahedra, without the spins' canting", "program": "dft", "known_error": "On 20 ferromagnetic metals in our tests, given their measured structures and orders, it had the measured easy direction for 16 and the anisotropy constant within a factor of two for 10, but another order can reverse its sign. r²SCAN has no unique form for spins that can tilt. On 60 random magnets with small cells, in the DFT code but with smearing, older PAW data and coarser k-meshes, the spin–orbit part in its multicollinear form, which we trust less, differed from the projected form's by a median of 21%, and had the other sign for 6."}, "notes": ["These values belong to the calculated collinear order, which may well not be the real one, and another order would have others.", "The anisotropy is for 0 K, and includes the dipolar energy. We haven't tested the orbital moments against measurements.", "An element's sites are numbered as they come in the structure."], "caution": "The crystal's structure or ground state is in some doubt; see the notes after the results.", "values": {"anisotropy_constant_MJ_per_m3": 0.18, "anisotropy_energy_meV_per_magnetic_atom": 0.04, "easy_axis": "c", "direction_is_clear_of_the_k_point_error": true, "spin_magnetisation_T": 0.13, "orbital_moments_μB": {"spins along c": {"Ni2": 0.023, "Ni3": 0.01, "Ni4": 0.004, "Ni5": 0.021}, "spins along a": {"Ni2": 0.027, "Ni3": 0.015, "Ni4": 0.003, "Ni5": 0.02}}}, "structure": {"cell": {"a": 3.534, "c": 14.089}, "sites": [["V", "1a", 0, 0, 0], ["Ni", "1c", 0.5, 0.5, 0], ["Ni", "1d", 0.5, 0.5, 0.5], ["Ni", "2h", 0.5, 0.5, 0.2482], ["Ni", "4i", 0, 0.5, 0.1214], ["Ni", "4i", 0, 0.5, 0.3746], ["Ga", "1b", 0, 0, 0.5], ["Ga", "2g", 0, 0, 0.2504]], "relaxed_in": "r²SCAN", "starting_structure": "a calculated one, made by putting other elements into a structure from the Materials Project or the Crystallography Open Database and relaxing it with the learned potential PET-OMat"}, "ground_state": {"method": "r²SCAN", "program": "dft", "energy_above_hull_meV_per_atom": 0, "magnetic_order": "ferromagnetic", "kind_of_order_is_decided_in_this_method": false}, "notes_on_the_results": {"notes": ["Spin–orbit coupling is added to the collinear state by second variation. In r²SCAN the spin moments within atomic spheres are V −0.14, Ni1 0.03, Ni2 0.42, Ni3 0.20, Ni4 0.07, Ni5 0.34 μB.", "The easy axis is c. Spins at right angles to it, along a, cost 0.0396 meV per magnetic atom more, so K = 0.180 MJ/m³, to within about 0.049 from the k-points and how they are summed.", "In meV per magnetic atom, the energy along a less that along c is made of +0.0190 from spin–orbit coupling in second variation with smearing, +0.0214 from removing the smearing and −0.0009 from the dipolar fields between the atoms (without a sample's shape). Half the change in each element's spin–orbit energy is V +0.0001, Ni +0.0194, Ga −0.0006. That splits what two elements cause together equally between them, and would add up to the first part if second order were exact. The shares leave out what removing the smearing adds, so they are at best a rough guide to which element causes the anisotropy.", "Orbital moments are means over a site's atoms, projected on orthogonalised (Löwdin) atomic orbitals, in second variation, and positive where parallel to the atom's spin.", "The anisotropy field 2|K|/M would be 3.54 T and the hardness 3.72, but no field, magnetic hardness or energy product is given as a value where μ₀M is under 0.2 T.", "The dipolar part is summed over the spin density of the run without spin–orbit coupling. It leaves out each atom's field on itself, taking an atom to be all the points that lie nearest to it.", "In its projected form, r²SCAN sees the spin density only along the direction that is being tested, so a tilt of the spins away from that direction has no exchange field. Symmetry lets the spins cant when they lie along some of these directions. The projected form leaves out the energy of that canting, which can exceed the whole anisotropy, and reverse its sign.", "The finest k-mesh has 2,904 points. The directions' energies are summed on it by tetrahedra, which have no smearing but converge more slowly with the k-mesh. The density, the spin and orbital moments and the elements' shares have a Gaussian smearing of 0.1 eV. The PAW data and the cutoff, of 528 eV, are the defaults of the DFT code.", "The remaining notes are on the crystal's structure and ground state.", "The magnetic order is undecided, since the lowest states are too close to rank with confidence. DFT often gives a metal weak moments that the real one lacks, so this one's may not be real."]}, "run_times": {"this_property": ["r²SCAN single point (16 atoms, 363 k-points, spin-polarised): 72 s on 8 vCPUs (Intel Xeon).", "NumPy and SciPy, dipolar sum over the spin density: 12 s on 8 vCPUs (Intel Xeon).", "r²SCAN single point with force-theorem magnetic anisotropy, continued from the converged state (16 atoms, 363 k-points, 2,904-point k-mesh for the non-self-consistent bands, spin-polarised): 7.8 min on 8 vCPUs (Intel Xeon).", "Together these used 74 vCPU-minutes."]}}